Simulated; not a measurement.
{"subject": "SnO₂ with H on 1.04% of the O sites (5.7×10²⁰ cm⁻³)", "series": ["Dopants on 1.04% of the O sites of SnO₂ (5.7×10²⁰ cm⁻³)", "H on O in SnO₂"], "host": {"name": "SnO₂", "space_group": "P4_2/mnm", "conventional_vectors_ang": {"a": [4.759, 0.0, 0.0], "b": [0.0, 4.759, 0.0], "c": [0.0, 0.0, 3.201]}, "about": "Its lattice was relaxed beforehand in our DFT code, with r²SCAN.", "conduction_edge_at": "Γ", "valence_edge_at": "Γ"}, "cell": {"about": "One neutral dopant in a periodic cell with the undoped lattice, so the dopants form an ordered array, all of them substitutional, with no pairs, clusters or compensating defects. It doesn't show whether so much can be dissolved, or how much of it would be active in a real sample. In particular, one neutral dopant can't form a negative DX centre by taking another's electron.", "formula": "Sn48O95H", "nearest_dopants_apart_ang": 13.5, "vectors_ang": [[-9.519, 9.519, 0.0], [-9.519, -9.519, 0.0], [9.519, 0.0, 9.603]]}, "structure": {"method": "r²SCAN in VASP 6.6.1 (our patched build), on a k-mesh of 3×3×3, through Γ, with our own optimiser. PBEsol first relaxed 6 starts with no symmetry in a cell of 72 atoms: the dopant on its site, with its neighbours moved out or in, with a bond broken in either of two ways, and shaken. r²SCAN then relaxed the lowest few there, each with the symmetry that it nearly had, and the best once more with no symmetry and a bond stretched. The lowest, and up to three others that might be lower at this concentration, were then relaxed in this cell. A form with less symmetry is taken only if it's lower by about 0.03 eV. In r²SCAN, a dopant whose valence differs from the replaced atom's began with a moment, and unless one is given lost it, or was lower without it. A hybrid's own relaxation, which wasn't run, might trap a carrier that this leaves free.", "site": "O site, beside 3 Sn", "point_group": "mm2", "keeps_the_site's_symmetry": true, "dopant's_move_ang": 0.0, "bonds_ang": ["Sn 2.135", "Sn 2.139", "Sn 2.139"], "the_replaced_atom's_bonds_ang": ["Sn 2.058", "Sn 2.067", "Sn 2.067"], "atoms_near_the_dopant_ang": ["H 0.000 0.000 0.000", "Sn -1.510 -1.510 0.000", "Sn 0.961 0.961 1.652", "Sn 0.961 0.961 -1.652", "O 1.814 1.814 0.000", "O -2.333 -0.497 -1.577", "O -2.333 -0.497 1.577", "O -0.497 -2.333 -1.577", "O -0.497 -2.333 1.577", "O -0.541 2.336 1.582", "O 2.336 -0.541 1.582", "O -0.541 2.336 -1.582", "O 2.336 -0.541 -1.582", "O 0.006 0.006 3.198", "O 0.006 0.006 -3.198", "O -2.909 1.855 0.000", "O 1.855 -2.909 0.000", "Sn -1.466 3.316 0.000", "Sn 3.316 -1.466 0.000", "Sn -1.451 -1.451 3.203", "Sn -1.451 -1.451 -3.203", "O -2.930 -2.930 0.000", "O 1.859 1.859 3.229", "O 1.859 1.859 -3.229"]}, "lattice_strain": {"method": "r²SCAN in VASP 6.6.1 (our patched build): the doped cell's stress, less the undoped cell's and corrected for the plane waves' cutoff and the forces left on its atoms, over the host's stiffness. This is the strain that would free the cell, to first order, averaged over the dopant's orientations. It includes the free carriers' own effect. The bands below are at the undoped lattice, and the gap's further change is the undoped host's under this strain, in r²SCAN.", "known_error": "Against measured lattices, for 17 dopants in Si, Ge, diamond, GaAs, GaSb and two oxides, the median error in the strain over the dopants' density was 0.25 Å³, or 9%, with every sign right, which passed our check. In those oxides, Nb's in SrTiO₃ was 1% too large, and Sn's in In₂O₃ 37% too small. It has no layered host.", "mean_linear_strain_percent": 0.134, "by_axis_percent": {"across c": 0.11, "along c": 0.183}, "linear_strain_over_the_dopants'_density_ang3": 2.33, "gap's_further_change_eV": -0.049}, "bands": {"method": "Each method is a self-consistent run in VASP 6.6.1 (our patched build) on the structure above, with a Gaussian smearing of 0.08 eV and no spin–orbit coupling. Our own script unfolds its orbitals by projecting them on the host's Bloch states. A doped cell's band edge is where most of the weight of the host's edge state has gone, so the dopant's own states may lie in the gap beyond it. Where the dopant splits degenerate states, an edge or valley is the mean of those that fold onto one k-point of the cell. Changes are from the same cell with no dopant, and an edge's own shift is against the mean potential at the cores of the host's atoms beyond the dopant's neighbours. A share on an atom is that of the weight within all the atoms' spheres. Carriers count as free where over half of their orbital (or 35%, if that gives a whole number of them) lies on the host's few states nearest the edge, or nearly all on its nearest dozen, and the edge itself holds some. Two filled orbitals that share one such state evenly count as one. The plane waves reach 430 eV, with the PAW files H_GW, O_GW and Sn_d. The undoped host's Fermi surface for that many carriers comes from fine k-meshes of its primitive cell, in the same method, at 0 K, and gives the rigid bands' values. The unfolded band's shift and slope at one pair of k-points then give the values with the dopant, and those with the same carriers in a uniform background in its place. Those points lie away from the array's Bragg planes, on HSE06's surface for the nearest of 0.5, 1, 2 or 3 carriers in the cell. An ordered array also slows an orbital just by mixing in the host's states that it folds nearby, as a random alloy wouldn't. So the slope is divided by that which the same mixture of up to 14 of the nearest would have in the rigid bands. The Fermi level and the edges keep the array's repulsion between those states, except among nearly level ones, whose mean is taken. The optical mass is ne²/ε₀ωp², with ωp unscreened, so a measured plasma edge lies lower by about √ε∞. It has no enhancement by phonons. None of these functionals has the carriers' dynamical screening, which narrows a real doped crystal's gap, and only the hybrid has part of their exchange. The absorption edge is the lowest vertical transition that the carriers don't block, whether or not it's allowed, with no excitons or band tails. The band that holds no carriers is taken to shift as its edge does. The array folds host states near the conduction edge onto each other, and the dopant's self-consistent potential mixes them. The scattering potential is the root-mean-square matrix element between those that first become nearly level, about 1.07 eV from the edge and 0.57 Å⁻¹ apart, times the cell's volume. Where a second band is nearly level at the same wavevector, the mean includes the element with it too, which may be zero by symmetry. In the Born approximation the rate of scattering between them goes as its square. It isn't a mobility, and says nothing of scattering between other states. It's left out where the dopant mixes them strongly with further levels.", "known_error": "The masses missed our check against measured plasma energies: for 10 pairs of host and dopant, HSE06's median error was 32%, and the meta-GGAs' 19 to 34%. In HSE06, Mo in In₂O₃ got no mass, and counts as a miss. P in Ge was within 1%, Sn in In₂O₃ about 10% too light, C in GaAs 45% too heavy, and Nb in SrTiO₃ 65% too light. Two labs' masses for Al in ZnO themselves differ by a factor of 1.8. The rise of the absorption edge, or of the Fermi level over the valence edge, missed our check: for 10 donors in oxides and GaN, HSE06's was always above the measured one, by a median of 0.24 eV, or 82%, and the meta-GGAs' by 0.23 to 0.29 eV. It had the right order in 39 of the 41 pairs of one lab's samples that differ by over 0.05 eV. The gap's narrowing by carriers missed our check: for Si in β-Ga₂O₃ and Zn in GaAs, HSE06 gave only about 12% of that inferred from measurements, and the meta-GGAs about 5%. In our tests on F in ZnO and Al in Si, a cutoff of 620 eV with finer grids moved the meta-GGAs' change of gap, Fermi level and mass by at most 1%. For Al in 54 atoms of Si, a finer k-mesh moved HSE06's by 3%, 1% and under 1%. The array's shape matters. For 147 dopants in two shapes of cell, scaled to one concentration, r²SCAN's change of gap differed by a median of 0.012 eV (28% of it), and for one in ten by over 0.04 eV, or more than its own size. Between two shapes of cell, for 120 donors and acceptors in r²SCAN, the dopant's effect on the Fermi level differed by a median of 0.006 eV (2% of its depth), and for one in ten by over 0.04 eV (9%). Its effect on the mass differed by under 4% of the mass for nine in ten.", "r²SCAN, a meta-GGA": {"k_mesh": "3×3×3, through Γ", "spin": "It was run without spin.", "outcome": "Each dopant gives 1 free electron to the host's conduction band, or 5.7×10²⁰ cm⁻³.", "undoped_gap_eV": 1.787, "gap_change_eV": 0.126, "conduction_edge": {"shift_eV": 0.107, "weight_kept_percent": 96, "on_the_dopant_percent": 1.1}, "valence_edge": {"shift_eV": -0.02, "weight_kept_percent": 96, "on_the_dopant_percent": 0.0}, "free_electrons": {"with_the_dopant": {"fermi_level_above_the_conduction_edge_eV": 0.795, "fermi_level_above_the_valence_edge_eV": 2.709, "absorption_edge's_rise_eV": 1.048, "optical_mass_in_electron_masses": 0.384, "unscreened_plasma_energy_eV": 1.44}, "undoped_in_a_uniform_background": {"gap_change_eV": -0.003, "fermi_level_above_the_conduction_edge_eV": 0.9, "absorption_edge's_rise_eV": 1.024, "optical_mass_in_electron_masses": 0.343, "unscreened_plasma_energy_eV": 1.52}, "undoped_with_rigid_bands": {"fermi_level_above_the_conduction_edge_eV": 0.899, "absorption_edge's_rise_eV": 1.025, "optical_mass_in_electron_masses": 0.344, "optical_mass_by_axis": {"across c": 0.369, "along c": 0.303}, "unscreened_plasma_energy_eV": 1.52, "states_at_the_fermi_level_per_eV_cm3": 1.2e+21}, "rigid_bands'_change_with_spin_orbit_coupling": {"fermi_level's_depth_eV": -0.001, "optical_mass_percent": 0}}, "band_at_the_fermi_surface": {"slope_over_the_undoped_band's": 0.89, "with_only_the_seven_nearest_put_down_to_the_array": 0.89, "with_the_array's_own_slowing": 0.86, "weight_kept_percent": 92, "on_the_dopant_percent": 0.5, "on_the_replaced_atom_when_undoped_percent": 0.5}, "scattering_potential_for_electrons_eV_ang3": 210.0}, "TASK, a meta-GGA made for band gaps": {"k_mesh": "3×3×3, through Γ", "spin": "It was run without spin.", "outcome": "Each dopant gives 1 free electron to the host's conduction band, or 5.7×10²⁰ cm⁻³.", "undoped_gap_eV": 2.654, "gap_change_eV": 0.101, "conduction_edge": {"shift_eV": 0.081, "weight_kept_percent": 98, "on_the_dopant_percent": 0.9}, "valence_edge": {"shift_eV": -0.02, "weight_kept_percent": 96, "on_the_dopant_percent": 0.0}, "free_electrons": {"with_the_dopant": {"fermi_level_above_the_conduction_edge_eV": 0.731, "fermi_level_above_the_valence_edge_eV": 3.486, "absorption_edge's_rise_eV": 0.96, "optical_mass_in_electron_masses": 0.406, "unscreened_plasma_energy_eV": 1.4}, "undoped_in_a_uniform_background": {"gap_change_eV": -0.01, "fermi_level_above_the_conduction_edge_eV": 0.829, "absorption_edge's_rise_eV": 0.948, "optical_mass_in_electron_masses": 0.357, "unscreened_plasma_energy_eV": 1.49}, "undoped_with_rigid_bands": {"fermi_level_above_the_conduction_edge_eV": 0.827, "absorption_edge's_rise_eV": 0.955, "optical_mass_in_electron_masses": 0.358, "optical_mass_by_axis": {"across c": 0.383, "along c": 0.316}, "unscreened_plasma_energy_eV": 1.49, "states_at_the_fermi_level_per_eV_cm3": 1.2e+21}}, "band_at_the_fermi_surface": {"slope_over_the_undoped_band's": 0.88, "with_only_the_seven_nearest_put_down_to_the_array": 0.88, "with_the_array's_own_slowing": 0.85, "weight_kept_percent": 91, "on_the_dopant_percent": 0.4, "on_the_replaced_atom_when_undoped_percent": 0.5}, "scattering_potential_for_electrons_eV_ang3": 220.0}, "LAK, a meta-GGA made for gaps and bonding": {"k_mesh": "3×3×3, through Γ", "spin": "It was run without spin.", "outcome": "Each dopant gives 1 free electron to the host's conduction band, or 5.7×10²⁰ cm⁻³.", "undoped_gap_eV": 2.185, "gap_change_eV": 0.115, "conduction_edge": {"shift_eV": 0.096, "weight_kept_percent": 97, "on_the_dopant_percent": 0.9}, "valence_edge": {"shift_eV": -0.019, "weight_kept_percent": 96, "on_the_dopant_percent": 0.0}, "free_electrons": {"with_the_dopant": {"fermi_level_above_the_conduction_edge_eV": 0.763, "fermi_level_above_the_valence_edge_eV": 3.064, "absorption_edge's_rise_eV": 1.006, "optical_mass_in_electron_masses": 0.394, "unscreened_plasma_energy_eV": 1.42}, "undoped_in_a_uniform_background": {"gap_change_eV": -0.001, "fermi_level_above_the_conduction_edge_eV": 0.862, "absorption_edge's_rise_eV": 0.989, "optical_mass_in_electron_masses": 0.35, "unscreened_plasma_energy_eV": 1.5}, "undoped_with_rigid_bands": {"fermi_level_above_the_conduction_edge_eV": 0.861, "absorption_edge's_rise_eV": 0.988, "optical_mass_in_electron_masses": 0.35, "optical_mass_by_axis": {"across c": 0.376, "along c": 0.308}, "unscreened_plasma_energy_eV": 1.5, "states_at_the_fermi_level_per_eV_cm3": 1.2e+21}}, "band_at_the_fermi_surface": {"slope_over_the_undoped_band's": 0.89, "with_only_the_seven_nearest_put_down_to_the_array": 0.89, "with_the_array's_own_slowing": 0.86, "weight_kept_percent": 92, "on_the_dopant_percent": 0.4, "on_the_replaced_atom_when_undoped_percent": 0.4}, "scattering_potential_for_electrons_eV_ang3": 210.0}, "no_result": {"HSE06": "It wasn't run in this cell."}, "agreement": "The methods agree on the number of free carriers. At the undoped lattice the gap widens in r²SCAN, TASK and LAK. Against the rigid bands', the optical mass rises in r²SCAN, TASK and LAK."}, "run_times": ["PBEsol relaxation of a doped cell in VASP, 6 runs (72 atoms): 410 to 882 s each on 8 vCPUs (AMD EPYC).", "r²SCAN relaxation of a doped cell in VASP, 5 runs (72 to 144 atoms): 1,300 to 7,111 s each on 32 vCPUs (AMD EPYC, Intel Xeon).", "r²SCAN bands of the doped cell in VASP (144 atoms): 1,913 s on 32 vCPUs (AMD EPYC).", "r²SCAN bands of the undoped cell in VASP (144 atoms): 1,412 s on 32 vCPUs (AMD EPYC).", "r²SCAN bands of the undoped cell with carriers in a uniform background in VASP (144 atoms): 1,826 s on 32 vCPUs (AMD EPYC).", "TASK bands of the doped cell in VASP (144 atoms): 3,078 s on 32 vCPUs (AMD EPYC).", "TASK bands of the undoped cell in VASP (144 atoms): 2,735 s on 32 vCPUs (Intel Xeon).", "TASK bands of the undoped cell with carriers in a uniform background in VASP (144 atoms): 1,745 s on 32 vCPUs (AMD EPYC).", "LAK bands of the doped cell in VASP (144 atoms): 2,462 s on 32 vCPUs (AMD EPYC).", "LAK bands of the undoped cell in VASP (144 atoms): 1,776 s on 32 vCPUs (Intel Xeon).", "LAK bands of the undoped cell with carriers in a uniform background in VASP (144 atoms): 1,556 s on 32 vCPUs (AMD EPYC).", "r²SCAN stress of the doped cell in VASP (144 atoms): 4,356 s on 32 vCPUs (AMD EPYC).", "r²SCAN stress of the undoped cell in VASP (144 atoms): 2,495 s on 32 vCPUs (Intel Xeon)."]}